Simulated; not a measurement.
{"formula": "CaFeO2", "space_group": "P-42_1m", "property": "orbital make-up of the electronic states", "method": {"name": "r²SCAN+U (U = 2.5 eV on Fe), with Löwdin's projections of the states", "program": "our DFT code", "known_error": "In our tests on eleven compounds of Cr to Ni, VASP's U, which acts on other orbitals than our DFT code's, gave the d states 1 to 9 points more of the valence edge, in one made the lowest empty state another band's, and moved the d states' centre up by up to 0.4 eV and the anion's p down by up to 0.6 in the five where those were compared, while another choice of orbitals often changes a share by 10 to 60% of itself."}, "notes": ["Our DFT code projects the states on free atoms' orbitals, made orthogonal by Löwdin's method, and our own script averages over energy, so counts and shares are approximate.", "A shell's centre is the mean energy of the middle 80% of its filled states, over all its element's atoms, and its marks are the means around their 10% and 90% points. Its count includes its share of the bonds, so a formally empty shell has one too.", "What a shell has below the lowest energy that is counted, as in the 2s bands of N, O and F, is left out, so its count can be short.", "Energies are from the valence-band top, and states are counted down to −12 eV. A shell may have gaps between its marks, so its centre is a mean and needn't be a level. Weight in a distant band can pull a mark far out, and the centre too.", "The U lowers the filled states of the shell that it acts on and raises the empty ones, so these figures depend on its size.", "The shares of the highest filled and the lowest empty state are means over any states that are degenerate with them. Those within 0.3 eV can differ, since a flatter band nearby can outweigh that state.", "The rest of the states lies in shells that aren't named, such as most elements' outer s, or in no orbital, as between the atoms. Most metals' empty p shells aren't projected on, so their neighbours' counts and shares take in part of that weight.", "The empty d shell of Ca is projected on for the shares, and not for the counts.", "The d shell of Ca is wide enough to take in part of the neighbours' states, so its weight in the filled states can be too high.", "The remaining notes are on the crystal's structure and ground state.", "In our tests on oxides, the gap in r²SCAN with a U missed measured ones by 0.5 eV on average, and was about as often too wide as too narrow.", "r²SCAN+U can choose the wrong magnetic order, or give one to a crystal that really has none."], "caution": "The crystal's structure or ground state is in some doubt; see the notes after the results.", "values": {"filled_shells": {"Fe 3d": {"electrons_per_atom": 6.1, "centre_eV": -3.56, "lower_mark_eV": -5.6, "upper_mark_eV": -0.3}, "O 2p": {"electrons_per_atom": 5.3, "centre_eV": -3.03, "lower_mark_eV": -5.3, "upper_mark_eV": -1.3}}, "shares_within_0.3_eV_of_the_valence_band_top_percent": {"Fe 3d": 69, "O 2p": 22, "Ca 3d": 2, "the rest": 7}, "shares_within_0.3_eV_of_the_conduction_band_bottom_percent": {"Ca 3d": 48, "Fe 3d": 32, "O 2p": 4, "the rest": 15}, "shares_of_the_highest_filled_state_percent": {"Fe 3d": 70, "O 2p": 22, "Ca 3d": 1, "the rest": 7}, "shares_of_the_lowest_empty_state_percent": {"Ca 3d": 51, "Fe 3d": 32, "O 2p": 3, "the rest": 14}}, "structure": {"cell": {"a": 5.507, "c": 3.379}, "sites": [["Ca", "2c", 0, 0.5, 0.4164], ["Fe", "2a", 0, 0, 0], ["O", "4e", 0.222, 0.722, 0.8883]], "relaxed_in": "r²SCAN+U (U = 2.5 eV on Fe)", "starting_structure": "a calculated one from the Materials Project"}, "ground_state": {"method": "r²SCAN+U", "program": "our DFT code", "energy_above_hull_meV_per_atom": 35, "magnetic_order": "antiferromagnetic"}, "notes_on_the_results": {"notes": ["The remaining notes are on the crystal's structure and ground state.", "The lowest calculated mixture of competing phases rests on the fitted energy of Fe, with which that metal's compounds are usually off by 0.1 eV for each of its atoms, and seldom by over 0.3. Alloys and other metal-rich compounds of Fe are left out in r²SCAN+U, and one of them might lower the mixture.", "The electrons with a U may settle in several states, and this is the lowest that a search found in this cell."]}, "run_times": {"this_property": ["Our DFT code, r²SCAN+U single point with density of states, 2 runs (16 atoms, 100 k-points, 800-point k-mesh for the density of states, spin-polarised): 37 to 42 s each on 16 vCPUs.", "Of these, the runs added for the analysis of the shells (methods run: r²SCAN+U) used 11 vCPU-minutes.", "Of these, the runs added for the analysis of the band edges (methods run: r²SCAN+U) used 9.9 vCPU-minutes.", "A calculation may also rest on runs that weren't added for it."]}}